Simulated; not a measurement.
{"formula": "CaAl4Te7", "space_group": "Pmn2_1", "property": "relaxed structure and formation energy", "method": {"name": "r²SCAN+rVV10", "program": "our DFT code"}, "notes": ["A learned potential took the relaxation's first steps, and DFT finished it. No distortion of lower symmetry was looked for, except any that an order of spins or orbitals brings, so the crystal may be unstable against one.", "The values with spin–orbit coupling rest on a further run, with no atom moved. All the others leave it out. In our tests on six compounds, our DFT code and VASP differed by 0.01 eV per atom on average in the coupling's effect on the formation energy.", "The hull is built from a list of measured and predicted phases of these elements, in the same method. Most of those were relaxed by a learned potential and then loosely by DFT, which in a few left the potential's cell as it was.", "A label such as Al1 counts that element's sites, in the structure's order.", "The formation energy is relative to fcc Ca, fcc Al and trigonal Te.", "Our list of phases has no other structure of this formula, so none was compared.", "The gap in r²SCAN+rVV10 is typically 20 to 30% too narrow, by our tests.", "With spin–orbit coupling a gap in r²SCAN+rVV10 is usually too narrow, so it needn't be nearer the real one than the gap without."], "caution": "Some of these results are doubtful; see the notes after them.", "values": {"formation_energy_eV_per_atom": -0.7, "energy_above_hull_meV_per_atom": 59, "cohesive_energy_eV_per_atom": 3.59, "band_gap_eV": 2.14, "gap_is_direct": false, "least_direct_gap_eV": 2.16, "density_g_per_cm3": 4.19, "volume_Å3_per_atom": 34.4, "magnetic_order": "none", "formation_energy_with_spin_orbit_eV_per_atom": -0.69, "band_gap_with_spin_orbit_eV": 2.01, "least_direct_gap_with_spin_orbit_eV": 2.01, "dimensions_of_bonding": 3, "is_polar": true, "nearest_neighbours_Å": {"Al–Te": 2.59, "Ca–Te": 3.07}, "neighbours": {"Ca": "5 Te (1 at 3.07, 2 at 3.31 and 2 at 3.32 Å)", "Al1 and Al2": "4 Te at 2.59 to 2.68 Å [AlTe₄ tetrahedron, angles 101 to 126°]", "Te1, Te2 and Te3": "2 Al at 2.59 to 2.61 Å (103 to 109° apart) and 1 Ca at 3.07 to 3.32 Å", "Te4": "3 Al (1 at 2.65, 1 at 2.66 and 1 at 2.68 Å)"}, "shortest_distances_of_other_pairs_Å": {"Ca–Al": 3.84}, "lowest_mixture_of_other_formulas": [{"formula": "Al2Te3", "space_group": "P2_1/c", "share_of_atoms": 0.833, "formation_energy_eV_per_atom": -0.526, "structure_is_from": "the Materials Project"}, {"formula": "CaTe", "space_group": "Fm-3m", "share_of_atoms": 0.167, "formation_energy_eV_per_atom": -1.927, "structure_is_from": "the Materials Project"}], "energy_above_that_mixture_meV_per_atom": 59}, "structure": {"cell": {"a": 17.007, "b": 7.029, "c": 6.906}, "sites": [["Ca", "2a", 0, 0.0642, 0], ["Al", "4b", 0.1212, 0.6464, 0.1997], ["Al", "4b", 0.2494, 0.8417, 0.7089], ["Te", "2a", 0, 0.8105, 0.3619], ["Te", "4b", 0.1133, 0.7179, 0.8295], ["Te", "4b", 0.1146, 0.2921, 0.3098], ["Te", "4b", 0.2451, 0.2023, 0.8231]], "relaxed_in": "r²SCAN+rVV10", "before_relaxation": {"source": "a calculated one from the Alexandria database", "space_group": "Pmn2_1", "cell": {"a": 17.229, "b": 7.168, "c": 7.042}, "sites": [["Ca", "2a", 0, 0.0593, 0], ["Al", "4b", 0.1212, 0.6467, 0.1816], ["Al", "4b", 0.2492, 0.845, 0.693], ["Te", "2a", 0, 0.8015, 0.349], ["Te", "4b", 0.1128, 0.7289, 0.8171], ["Te", "4b", 0.1157, 0.294, 0.2871], ["Te", "4b", 0.2472, 0.2007, 0.8099]]}}, "notes_on_the_results": {"notes": ["Through its 5 Te, Ca shares edges with 2 Al, and corners with 6 Al. Through its 4 Te, Al1 shares an edge with 1 Ca, and corners with 1 Ca and 5 Al (Al–Te–Al 103 to 110°). Through its 4 Te, Al2 shares corners with 2 Ca and 6 Al (Al–Te–Al 101 to 110°).", "No moments survive from a start with parallel spins.", "The band gap is indirect, from the zone-boundary point k = (0.5, 0, 0) to Γ. At their nearest, the two edges' k-points lie 0.18 Å⁻¹ apart. The least direct gap lies at Γ. Here k is in the reciprocal axes of the conventional cell.", "Its band edges weren't searched for again with spin–orbit coupling, so its gap with that may be too wide."], "on_the_method": {"known_error": "On compounds with a large volume per atom in our tests, it missed measured formation enthalpies by 0.06 eV per atom and volumes by 1.7% on average. Its competing phases and elements may have used any of our builds. Put on one zero, their energies agreed within 0.13 meV per atom in nine of ten, but about one magnetic run in fifty ended in another state."}}, "run_times": {"relaxation_and_ground_state": ["The learned potential PET-MAD, first guess at the structure, which DFT may not use (24 atoms): 14 s on 4 vCPUs (AMD EPYC).", "Our DFT code, r²SCAN+rVV10 single point, 2 runs (24 atoms): 10 s (12 k-points, spin-polarised) and 26 s (60 k-points) on 16 vCPUs.", "Our DFT code, r²SCAN+rVV10 single point (24 atoms, 8 k-points): 20 s on 4 vCPUs (Intel Xeon).", "Our DFT code, r²SCAN+rVV10 relaxation (24 atoms, 12 k-points, 7 steps): 28 s on 16 vCPUs (Intel Xeon).", "Our DFT code, r²SCAN+rVV10 single point with band energies, 6 runs (24 atoms, 12 k-points): from 10 s (bands at 10 k-points) to 28 s (bands at 6 k-points) on 16 vCPUs, summing to 1.7 min.", "Our DFT code, r²SCAN+rVV10+SOC single point with band energies (24 atoms, 8 k-points, bands at 11 k-points): 1.7 min on 16 vCPUs (Intel Xeon).", "Together these used 73 vCPU-minutes."]}}